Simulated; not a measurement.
{"material": "amorphous Zr₈₀B₂₀", "nominal_atomic_percent": {"B": 20.0, "Zr": 80.0}, "how_its_cells_were_made": "The learned potential PET-MAD-S 1.6 cooled 6 melts of about 100 atoms (starting temperature 3700 to 4300 K) at 100 to 320 K/ps, with its pressure corrected to DFT's, to 45% of their starting temperature, and then to 300 K in a few ps. VASP, in r²SCAN at one k-point, without spin, then relaxed each glass's atoms and volume at 0 K. So fast a quench leaves more disorder than a real glass has, and the composition may really crystallise or unmix.", "cell": "Number 3 of 6. One cell's values scatter about the glass's.", "atoms_in_the_cell": {"B": 20, "Zr": 80}, "structure": {"method": "A learned potential's quench, relaxed in r²SCAN by VASP.", "cubic_cell_side_angstrom": 12.563, "positions_angstrom": {"B": [[5.18, 4.62, 3.29], [9.95, 10.21, 4.72], [3.12, 9.59, 5.76], [1.83, 0.8, 7.85], [8.12, 9.97, 4.35], [2.71, 7.41, 8.89], [6.49, 3.95, 4.34], [11.31, 0.22, 11.08], [2.34, 0.67, 9.46], [11.72, 3.46, 7.68], [9.29, 8.86, 10.55], [4.04, 0.06, 5.33], [2.4, 6.38, 10.32], [11.32, 10.25, 1.38], [4.28, 10.92, 5.83], [5.32, 9.86, 10.5], [5.35, 11.08, 1.8], [5.71, 4.13, 8.11], [9.85, 6.84, 4.75], [8.73, 11.24, 5.39]], "Zr": [[7.8, 1.81, 4.26], [11.69, 10.32, 11.35], [12.15, 2.94, 3.79], [10.35, 5.74, 6.76], [11.19, 4.94, 1.33], [5.81, 6.85, 7.69], [3.57, 10.96, 3.46], [9.27, 4.59, 3.94], [7.29, 9.17, 9.21], [1.13, 3.14, 1.16], [10.65, 1.52, 9.05], [9.9, 8.48, 3.02], [6.74, 0.59, 1.74], [11.64, 0.13, 1.1], [12.45, 1.3, 6.56], [0.42, 11.88, 9.11], [1.32, 0.86, 11.63], [2.72, 7.1, 6.23], [5.56, 6.15, 1.0], [6.81, 10.76, 6.99], [7.66, 2.79, 9.37], [8.54, 6.4, 1.5], [3.97, 6.94, 3.19], [7.22, 7.96, 11.89], [6.42, 12.32, 9.68], [7.56, 4.49, 6.65], [1.7, 11.54, 5.95], [4.52, 7.59, 10.62], [10.8, 8.37, 8.76], [4.72, 2.04, 3.72], [3.36, 11.26, 10.7], [2.34, 4.43, 3.6], [5.34, 8.74, 5.22], [2.53, 6.38, 0.47], [6.77, 9.24, 2.37], [4.32, 2.14, 9.45], [6.41, 11.02, 12.24], [5.79, 1.92, 6.61], [6.35, 11.81, 4.47], [8.68, 8.41, 6.18], [1.65, 8.62, 3.94], [9.99, 2.84, 6.18], [9.73, 2.2, 1.96], [9.23, 9.9, 0.18], [12.49, 8.09, 1.17], [9.08, 11.45, 2.67], [10.57, 4.57, 9.43], [3.99, 12.34, 7.79], [2.81, 3.94, 11.17], [12.09, 6.12, 3.83], [9.0, 0.8, 11.86], [8.3, 6.3, 9.41], [0.98, 2.76, 9.06], [4.12, 3.5, 1.21], [0.54, 6.33, 8.56], [3.36, 5.01, 8.45], [7.08, 3.74, 1.97], [6.09, 2.07, 11.9], [10.79, 10.97, 6.96], [0.75, 4.5, 6.26], [4.03, 9.25, 0.72], [10.49, 0.33, 4.57], [8.69, 4.33, 11.86], [8.47, 0.51, 7.15], [4.65, 4.73, 5.7], [1.51, 8.54, 10.87], [5.72, 4.81, 10.59], [9.4, 11.25, 9.68], [10.41, 7.08, 11.63], [6.96, 6.41, 4.12], [2.74, 2.16, 6.04], [0.34, 5.59, 11.48], [12.19, 10.7, 3.59], [3.84, 0.2, 0.8], [1.69, 0.79, 3.18], [1.15, 9.21, 7.78], [11.7, 8.25, 5.73], [4.13, 9.41, 8.14], [11.5, 2.71, 11.77], [1.4, 10.78, 0.94]]}}, "density": {"method": "The volume that VASP's r²SCAN gave after the learned potential's quench.", "known_error": "Against 31 measured amorphous metals it was 3% high on average, and its root-mean-square error in a change was 9%.", "g_per_cm3": 6.29}, "resistivity": {"method": "Calculated by the Kubo–Greenwood formula, in r²SCAN without spin, by our plane-wave PAW DFT code, at 500 eV on a shifted 3×3×3 mesh. The formula's delta function is broadened to a half-width of 0.1 eV at 1/e of its height. The conductivity is averaged over the axes. The structure is VASP's relaxed one, with no thermal motion, so the temperature enters only by the Fermi function. Spin–orbit coupling, localisation beyond the cell, and a real sample's impurities, voids and surfaces are left out.", "known_error": "It narrowly missed our bar on 93 measured amorphous metals with under 40% of Mn, Fe and Co. It was about 10% low on average, and the root-mean-square error of the logarithm was 26% (32% among films), against 53% for one constant. By a split made afterwards, the 71 that are based on transition metals give 21% against 28%, with 83% of clearly different pairs in the right order, where our bar is 85%. All ten that measure over 300 µΩ cm came out at 0.4 to 0.7 of that. Only one of the 93 held nitrogen, and none was a boride or phosphide of an early transition metal.", "cautions": ["Some of these results are doubtful; see the notes after them."], "at_300_k_microohm_cm": 178.0, "at_other_broadenings_microohm_cm": {"0.05 eV": 189.0, "0.2 eV": 172.0, "0.4 eV": 163.0}, "notes_on_the_results": {"cautions": ["In this cell, the program found no broadening at which the conductivity is level at 300 K.", "Among the checked alloys that were calculated at 100 to 200 µΩ cm, one constant did as well as this method (22%), so a small difference from another such alloy may not be real."]}}, "density_of_states": {"method": "Our sums over the same levels, in r²SCAN without spin, by our plane-wave PAW DFT code, each broadened by exp(−x²/s²) with s = 0.15 eV, and counting both spins.", "known_error": "It wasn't checked against measurements. A measured Sommerfeld coefficient is larger than the bare one, by the electrons' coupling to vibrations and spins.", "at_the_fermi_level_per_ev_and_atom": 0.88}, "run_times": ["r²SCAN ground state and Kubo–Greenwood sums in our DFT code (100 atoms): 249 s on 16 vCPUs (AMD EPYC)."]}